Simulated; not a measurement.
{"formula": "MnCu5Al6", "space_group": "Immm", "property": "electric field gradients and quadrupole couplings", "method": {"name": "r²SCAN", "program": "dft", "known_error": "In our tests on 74 crystals, none a known magnet or with a U, 83 quadrupole couplings lay typically 10% from the measured ones, but small ones can be far off, and in four salts with nearly degenerate d orbitals Fe's Mössbauer splittings were mostly 1.6 to 3 times too large."}, "notes": ["The gradients are for atoms at rest. Vzz is the tensor's principal value of largest size. A coupling is the size of eQVzz/h, for the isotope's tabulated quadrupole moment Q (Stone, IAEA, INDC(NDS)-0833, 2021). A site's number counts its element's sites in the structure's order.", "The gradients are those of the magnetic state, whose order, uneven filling of the orbitals or slight distortion can give a site a gradient or an asymmetry that the structure's symmetry forbids. Where it makes a site's atoms differ, the largest is given. An NQR line leaves out the hyperfine field of that order, which would split it.", "The remaining notes are on the crystal's structure and ground state.", "r²SCAN can give a metal moments that are too large, or that the real one lacks, and can choose the wrong order."], "caution": "Some of these results are doubtful; see the notes after them.", "structure": {"cell": {"a": 4.102, "b": 6.064, "c": 12.473}, "sites": [["Mn", "2a", 0, 0, 0], ["Cu", "2d", 0.5, 0, 0.5], ["Cu", "4i", 0, 0, 0.3301], ["Cu", "4j", 0.5, 0, 0.1662], ["Al", "4h", 0, 0.2461, 0.5], ["Al", "8l", 0, 0.2503, 0.1656]], "relaxed_in": "r²SCAN", "starting_structure": "a calculated one from the Alexandria database"}, "values": {"sites": {"Mn": {"Vzz_1e21_V_per_m2": 1.78, "asymmetry": 0.76, "isotope": "55Mn", "quadrupole_coupling_size_MHz": 14.2, "highest_NQR_line_MHz": 3.9}, "Cu1": {"Vzz_1e21_V_per_m2": -1.28, "asymmetry": 0.22, "Vzz_axis": "along b", "isotope": "63Cu", "quadrupole_coupling_size_MHz": 6.83, "highest_NQR_line_MHz": 3.44}, "Cu2": {"Vzz_1e21_V_per_m2": 0.28, "asymmetry": 0.71, "Vzz_axis": "along b", "isotope": "63Cu", "quadrupole_coupling_size_MHz": 1.51, "highest_NQR_line_MHz": 0.816}, "Cu3": {"Vzz_1e21_V_per_m2": 1.58, "asymmetry": 0.04, "Vzz_axis": "along b", "isotope": "63Cu", "quadrupole_coupling_size_MHz": 8.41, "highest_NQR_line_MHz": 4.21}, "Al1": {"Vzz_1e21_V_per_m2": 1.28, "asymmetry": 0.8, "isotope": "27Al", "quadrupole_coupling_size_MHz": 4.55, "highest_NQR_line_MHz": 1.24}, "Al2": {"Vzz_1e21_V_per_m2": -1.03, "asymmetry": 0.45, "isotope": "27Al", "quadrupole_coupling_size_MHz": 3.65, "highest_NQR_line_MHz": 1.06}}}, "ground_state": {"method": "r²SCAN", "program": "dft", "energy_above_hull_meV_per_atom": 33, "magnetic_order": "ferromagnetic"}, "notes_on_the_results": {"notes": ["At Cu2, a coarser mesh of k-points changes the gradient by 9%.", "By Löwdin's projections, Cu1's d orbitals hold 9.71 electrons, and dxy + dx²−y² − (dxz + dyz)/2 − dz² is 0.00, with z along the axis of Vzz; Cu2's d orbitals hold 9.72 electrons, and dxy + dx²−y² − (dxz + dyz)/2 − dz² is 0.00, with z along the axis of Vzz; Cu3's d orbitals hold 9.71 electrons, and dxy + dx²−y² − (dxz + dyz)/2 − dz² is 0.00, with z along the axis of Vzz. These counts move charge from anions to cations, so they compare only between sites with like neighbours, and to about 0.03 electron. A positive imbalance makes Vzz more positive, but uneven p orbitals, which aren't counted, often outweigh it.", "At Mn, Al1 and Al2, a coarser mesh of k-points may change the gradient by up to a quarter, or by 0.04 × 10²¹ V/m² where it is small.", "Where the asymmetry is near 1, Vzz's sign and axis say little."]}, "run_times": {"this_property": ["r²SCAN single point with electric field gradients, 2 runs (12 atoms, spin-polarised): 35 s (560 k-points) and 74 s (1,280 k-points) on 16 vCPUs (AMD EPYC).", "r²SCAN single point (12 atoms, 560 k-points, spin-polarised): 38 s on 16 vCPUs (AMD EPYC).", "Together these used 39 vCPU-minutes."]}}